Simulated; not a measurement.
{"formula": "CdS", "space_group": "F-43m", "property": "point defect", "of": {"defect": "Li on Cd's site"}, "method": {"name": "DD-RSH-CAM supercell at one k-point, with the atoms relaxed from where r²SCAN left them after a search in PBEsol, and corrected for its size, with r²SCAN's changes of energy in a larger supercell of 128 atoms", "program": "VASP 6.6.1, with our DFT code for the band gap and the permittivities, and pydefect 0.10.1 for the correction", "known_error": "Four deep acceptors' levels were 0.4 to 1.2 eV deeper than measured; those tests had no larger supercell and no relaxation in the hybrid."}, "notes": ["Charges from +1 to −1 were calculated, in a supercell of 54 atoms whose images lie 12.5 Å apart. There, at one mean-value k-point, away from Γ, VASP relaxed eight defect structures with PBEsol, and then, with r²SCAN, the best at each charge that the defect held. A relaxation stops, often at its first step in the second functional, once it is predicted to gain under 4 meV more in the first or 8 meV in the second, and that gain is counted. One that runs out of steps may have up to 50 meV left. The size correction (after Kumagai and Oba) uses a static permittivity of 9.1.", "This Li has no valence electron left to give once the defect's charge is −1, so at +1 the further holes are on the host's atoms, some of which may have formed a new bond. Only the nearest neighbours are listed, so longer bonds may be left out.", "The remaining notes are on the crystal's structure and ground state.", "The gap in r²SCAN is typically 20 to 30% too narrow, by our tests."], "caution": "Some of these results are doubtful; see the notes after them.", "values": {"host_band_gap_eV": 2.68, "stable_charges": [1, -1], "transition_levels": [{"charges": "+1/-1", "above_valence_band_eV": 0.84, "below_conduction_band_eV": 1.85}]}, "structure": {"cell": {"a": 5.878}, "sites": [["Cd", "4a", 0, 0, 0], ["S", "4c", 0.25, 0.25, 0.25]], "relaxed_in": "r²SCAN", "starting_structure": "a measured one from the Crystallography Open Database"}, "ground_state": {"method": "r²SCAN", "program": "our DFT code", "energy_above_hull_meV_per_atom": 0, "magnetic_order": "none"}, "notes_on_the_results": {"notes": ["VASP then relaxed the perfect cell and three of the defect's structures in DD-RSH-CAM, on the same lattice. The perfect cell's atoms hardly moved. The valence-band top is the perfect cell's highest level, moved by r²SCAN's step from its k-point to the true top, and the gap of 2.7 eV is DD-RSH-CAM's by our DFT code. DD-RSH-CAM's share of exact exchange falls from 100% at short range to 18% at long range, which is the inverse of the crystal's electronic permittivity, and is half way between at 0.4 Å.", "With r²SCAN, VASP also relaxed the states that are stable or nearly so in a larger supercell, of 128 atoms whose images lie 16.6 Å apart, and corrected them likewise. That changed their energies by −0.04 eV at +1, +0.06 eV at 0 and −0.02 eV at −1. DD-RSH-CAM wasn't run in that cell, and its energies at those charges are given the same changes.", "As the Fermi level rises through the gap, the defect's charge goes from +1 to −1. (+1/−1) lies 0.84 eV above the valence-band top and 1.85 eV below the conduction-band bottom. It takes more than one electron at once (negative U), and there the charge 0 lies 0.47 eV higher.", "Counting from the valence-band top, the study from r²SCAN's energies, in HSE06's gap of 2.1 eV, has (+1/−1) at 0.31 eV. That puts (+1/−1) 1.80 eV below HSE06's conduction-band bottom.", "At a charge of −1, it has 4 S at 2.45 Å, where Cd had 4 S at 2.55 Å. At a charge of +1, it has 4 S at 2.34 to 2.47 Å, where Cd had 4 S at 2.55 Å, and lies 0.5 Å off the site, and 2 S atoms have moved 1.0 to 1.1 Å off their sites.", "The defect's own relaxation in DD-RSH-CAM gained 0.01 eV at +1, 0.02 eV at 0 and 0.01 eV at −1.", "The following capture's numbers are only for information, and aren't settled, since one of its two states isn't counted as stable. At a charge of 0 the defect can capture an electron from the conduction-band bottom, which frees 2.32 eV. The atoms then move, by 3.6 amu^½ Å in mass-weighted distance, and give 0.52 eV to phonons, so the emission peaks at 1.80 eV. Of that relaxation, 0.12 eV is the correction for the cell's size, mostly for the ions' polarisation beyond it. The motion and its forces are only those within the cell. By the forces that set off that motion, the phonons' mean energy is 22 meV, and so the Huang–Rhys factor is 24. That makes the band 0.25 eV wide at half its height in the cold, and 0.40 eV at 300 K. The two states' parabolas cross 1.5 eV up, which is the classical barrier to capture without light. Any error in DD-RSH-CAM's gap passes into these energies. This capture is at the level (0/−1), 0.36 eV above the valence-band top and 2.32 eV below the conduction-band bottom. That isn't among the levels above, since the state at a charge of 0 misses being stable by 0.47 eV where it comes nearest. In that state, with one unpaired electron and 63% of the atoms' spin on one S, it has 3 S at 2.39 Å, where Cd had 4 S at 2.55 Å.", "Another form of this crystal is 3 meV per atom lower, so this one may be unstable to a distortion that this supercell can't hold."]}, "run_times": {"this_property": ["Our DFT code, r²SCAN DFPT permittivity and Born charges with their ground state (2 atoms, 7×7×7 k-mesh, 9×9×9 k-mesh for the density and further k-points of its own for the field's response): 16 s on 4 vCPUs (AMD EPYC).", "Our DFT code, RPA@r²SCAN dielectric matrix at one q-point with its ground state (2 atoms, 2×2×2 k-mesh, 456 empty bands, 150 eV screening cutoff): 3 s on 4 vCPUs (AMD EPYC).", "Our DFT code, DD-RSH-CAM single point (2 atoms, 6×6×6 k-mesh): 5 s on 16 vCPUs (AMD EPYC).", "Our DFT code, r²SCAN single point (2 atoms, 6×6×6 k-mesh): 3 s on 4 vCPUs (AMD EPYC).", "Our DFT code, HSE06 single point (2 atoms, 6×6×6 k-mesh): 4 s on 16 vCPUs (AMD EPYC).", "Our DFT code, r²SCAN single point with band energies (2 atoms, 7×7×7 k-mesh, bands at 4 k-points): 4 s on 4 vCPUs (AMD EPYC).", "Our DFT code, r²SCAN DFPT Γ-point phonons, permittivity and Born charges with their ground state (2 atoms, 7×7×7 k-mesh, 9×9×9 k-mesh for the density and further k-points of its own for the field's response): 11 s on 4 vCPUs (AMD EPYC).", "pydefect, finite-size charge corrections, 19 runs: 2 to 4 s each on 4 vCPUs (AMD EPYC), summing to 45 s.", "Its runs, timed or not, include those on the perfect crystal, and the semilocal search for the defect's structures."]}}